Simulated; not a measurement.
{"formula": "Sr2Cu(AsO4)2", "space_group": "C2/m", "property": "band gap and magnetic moments under pressure", "method": {"name": "r²SCAN, from cells of slightly less and more volume with the shape and atoms relaxed, at 0 K", "program": "dft", "known_error": "In our tests of r²SCAN on nine mostly stiff crystals without moments, the gap's dE/d ln V was on average 1.0 eV from the measured one and its dE/dP 7 meV per GPa, though a soft crystal's error per GPa can be many times that, and those tests say nothing of a magnet's slopes."}, "notes": ["The remaining notes are on the crystal's structure and ground state.", "r²SCAN can choose the wrong magnetic order, or give one to a crystal that really has none."], "caution": "Some of these results are doubtful; see the notes after them.", "values": {"gap_slope_with_pressure_meV_per_GPa": 3.2, "gap_slope_with_log_volume_eV": -0.2, "least_direct_gap_slope_with_log_volume_eV": -0.49, "log_moment_slope_with_log_volume": 0.07, "hydrostatic_bulk_modulus_GPa": 61.0}, "structure": {"cell": {"a": 11.817, "b": 5.251, "c": 6.806, "beta": 108.71}, "sites": [["Sr", "4i", 0.3316, 0, 0.2761], ["Cu", "2a", 0, 0, 0], ["As", "4i", 0.3555, 0, 0.7871], ["O", "4i", 0.214, 0, 0.627], ["O", "4i", 0.4518, 0, 0.6553], ["O", "8j", 0.1294, 0.2437, 0.0506]], "relaxed_in": "r²SCAN", "starting_structure": "a calculated one, made by putting other elements into a structure from the Materials Project or the Crystallography Open Database and relaxing it with the learned potential PET-OMat"}, "ground_state": {"method": "r²SCAN", "program": "dft", "energy_above_hull_meV_per_atom": 8, "band_gap_eV": 1.87, "magnetic_order": "antiferromagnetic"}, "notes_on_the_results": {"notes": ["With 2% less and more volume (steps of 0.02 in ln V), and the shape and atoms relaxed, in the same magnetic order, the pressure changes by +1.28 and −1.16 GPa, which is a bulk modulus of 61.0 GPa. Each 1% of volume changes a by 0.28%, b by 0.20% and c by 0.49%, and the angles too.", "The r²SCAN gap changes by +4 meV when squeezed and by −4 meV when stretched, so dE/d ln V is −0.20 eV and dE/dP is 3.2 meV per GPa.", "The least direct gap changes by +9 meV when squeezed and by −10 meV when stretched, so its dE/d ln V is −0.49 eV and its dE/dP is 8.0 meV per GPa.", "The integral of the spin density's size, which is 0.08 μB per atom, changes by −0.13% when squeezed and by +0.13% when stretched, so d ln m/d ln V is 0.07.", "A slope of under 1 eV in the volume is within the method's error, so even its sign is unsure.", "The remaining notes are on the crystal's structure and ground state.", "Without a U, the gap in r²SCAN of a compound with moments on an open d shell can be several times too narrow."]}, "run_times": {"this_property": ["r²SCAN relaxation in a fixed cell, 11 runs (26 atoms, 108 k-points, spin-polarised): from 45 s (2 steps) to 93 s (6 steps) on 16 vCPUs (AMD EPYC), summing to 14 min.", "r²SCAN single point with band energies, 3 runs (26 atoms, 108 k-points, bands at 77 k-points, spin-polarised): 46 to 55 s each on 16 vCPUs (AMD EPYC), summing to 2.6 min.", "Together these used 4.4 vCPU-hours."]}}